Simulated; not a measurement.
{"formula": "Rb2HfF6", "space_group": "P4_2/mnm", "property": "relaxed structure and formation energy", "method": {"name": "r²SCAN", "program": "dft", "known_error": "On oxides and halides in our tests, it missed measured formation enthalpies by 0.07 eV per atom and volumes by 1% on average. Its competing phases and elements may have used any of our builds. Put on one zero, their energies agreed within 0.13 meV per atom in nine of ten, but about one magnetic run in fifty ended in another state."}, "notes": ["A learned potential took the relaxation's first steps, and DFT finished it. No distortion of lower symmetry was looked for, except any that an order of spins or orbitals brings, so the crystal may be unstable against one.", "The values with spin–orbit coupling rest on a further run, with no atom moved. All the others leave it out.", "The hull is built from a list of measured and predicted phases of these elements, in the same method. Most of those were relaxed by a learned potential and then loosely by DFT, which in a few left the potential's cell as it was.", "In our tests the cohesive energies of 22 transition metals missed by 0.4 eV per atom on average, and a compound carries its elements' errors in proportion.", "A label such as F1 counts that element's sites, in the structure's order.", "The formation energy is relative to bcc Rb, hcp Hf and F₂ molecules.", "The gap of a halide in r²SCAN is typically 25 to 35% too narrow, by our tests."], "values": {"formation_energy_eV_per_atom": -3.669, "energy_above_hull_meV_per_atom": 32, "cohesive_energy_eV_per_atom": 5.13, "band_gap_eV": 7.52, "gap_is_direct": true, "least_direct_gap_eV": 7.52, "density_g_per_cm3": 3.94, "volume_Å3_per_atom": 21.73, "magnetic_order": "none", "formation_energy_with_spin_orbit_eV_per_atom": -3.667, "band_gap_with_spin_orbit_eV": 7.52, "least_direct_gap_with_spin_orbit_eV": 7.52, "dimensions_of_bonding": 3, "is_polar": false, "nearest_neighbours_Å": {"Hf–F": 2.01, "Rb–F": 2.74}, "neighbours": {"Rb": "6 F (2 at 2.74, 2 at 2.82 and 2 at 2.86 Å)", "Hf": "6 F at 2.01 Å [HfF₆ octahedron, angles 87 to 93°]", "F1": "1 Hf at 2.01 Å and 2 Rb at 2.82 Å", "F2": "1 Hf at 2.01 Å and 2 Rb at 2.74 and 2.86 Å"}, "shortest_distances_of_other_pairs_Å": {"Rb–Rb": 3.82, "Rb–Hf": 3.97}, "lowest_mixture_of_other_formulas": [{"formula": "Rb5Hf2F13", "space_group": "C2/m", "share_of_atoms": 0.741, "formation_energy_eV_per_atom": -3.618, "structure_is_by_analogy": true}, {"formula": "RbHfF5", "space_group": "Cmce", "share_of_atoms": 0.259, "formation_energy_eV_per_atom": -3.859, "structure_is_from": "the Materials Project"}], "energy_above_that_mixture_meV_per_atom": 11}, "measured": ["Measured on Rb2HfF6 (P-3m1): volume 17.43 Å³/atom (diffraction)."], "structure": {"cell": {"a": 5.768, "c": 11.753}, "sites": [["Rb", "4e", 0, 0, 0.3376], ["Hf", "2a", 0, 0, 0], ["F", "4f", 0.246, 0.246, 0], ["F", "8j", 0.3313, 0.3313, 0.3756]], "relaxed_in": "r²SCAN", "before_relaxation": {"source": "a calculated one from the Alexandria database", "space_group": "P4_2/mnm", "cell": {"a": 5.834, "c": 11.852}, "sites": [["Rb", "4e", 0, 0, 0.337], ["Hf", "2a", 0, 0, 0], ["F", "4f", 0.2444, 0.2444, 0], ["F", "8j", 0.3319, 0.3319, 0.3765]]}}, "notes_on_the_results": {"notes": ["The crystal lies 32 meV per atom above another structure of this formula, a measured one (COD 1534288) in space group P-3m1. That structure has a formation energy of −3.701 eV per atom and 17.0 Å³ per atom, and is listed with 9 atoms in its primitive cell. On its own mesh of k-points, that structure's gap is 8.2 eV in r²SCAN.", "No moments survive from a start with parallel spins.", "The band gap is direct, at Γ."]}, "run_times": {"relaxation_and_ground_state": ["The learned potential PET-MAD, first guess at the structure, which DFT may not use (18 atoms): 17 s on 4 vCPUs (AMD EPYC).", "r²SCAN single point, 3 runs (18 atoms): from 13 s (16 k-points) to 26 s (32 k-points, spin-polarised) on 4 vCPUs (Intel Xeon), summing to 60 s.", "r²SCAN relaxation (18 atoms, 32 k-points, 4 steps): 21 s on 4 vCPUs (Intel Xeon).", "r²SCAN single point with band energies, 2 runs (18 atoms, 32 k-points): 11 s (bands at 3 k-points) and 26 s (bands at 24 k-points) on 4 vCPUs (Intel Xeon).", "r²SCAN+SOC single point with band energies (18 atoms, 16 k-points, bands at 8 k-points): 11 s on 16 vCPUs (Intel Xeon).", "Together these used 12 vCPU-minutes."]}}